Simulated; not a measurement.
{"formula": "Cu3OF5", "space_group": "Pc", "property": "band gap", "method": {"name": "HSE06, without phonons or spin–orbit coupling", "program": "dft", "known_error": "In our tests on nine magnetic oxides of copper, HSE06's gap was always wider than the measured one, by 1.4 eV on average."}, "notes": ["HSE06 can hold up moments and open a false gap in a compound of more than divalent copper that is really a metal.", "Coordinates of k are in the reciprocal axes of the conventional cell.", "The remaining notes are on the crystal's structure and ground state.", "r²SCAN can choose the wrong magnetic order, or give one to a crystal that really has none."], "values": {"band_gap_eV": 2.09, "gap_type": "indirect", "valence_top_at": "Γ", "conduction_bottom_at": "zone-boundary point k = (0.5, 0.5, −0.5)", "least_direct_gap_eV": 2.15, "least_direct_gap_at": "zone-boundary point k = (0, 0, 0.5)"}, "structure": {"cell": {"a": 4.504, "b": 4.574, "c": 10.171, "beta": 111.66}, "sites": [["Cu", "2a", 0, 0.2186, 0], ["Cu", "2a", 0.3042, 0.2524, 0.3407], ["Cu", "2a", 0.6224, 0.2498, 0.657], ["O", "2a", 0.2662, 0.0883, 0.4983], ["F", "2a", 0.0146, 0.4202, 0.834], ["F", "2a", 0.3692, 0.4391, 0.1835], ["F", "2a", 0.5725, 0.0525, 0.8144], ["F", "2a", 0.7179, 0.4751, 0.5161], ["F", "2a", 0.9189, 0.0408, 0.155]], "relaxed_in": "r²SCAN", "starting_structure": "a calculated one from the Materials Project"}, "ground_state": {"method": "r²SCAN", "program": "dft", "energy_above_hull_meV_per_atom": 73, "band_gap_eV": 0.38, "magnetic_order": "antiferromagnetic"}, "run_times": {"this_property": ["HSE06 single point with band energies (18 atoms, 50 k-points, bands at 9 k-points, spin-polarised): 2.6 min on 16 vCPUs (Intel Xeon)."]}}